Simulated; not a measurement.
{"material": "I4/mmm In(001) on I-4 ZnIn₂Se₄(100)", "family": "metals on semiconductors and insulators", "design": {"substrate": "ZnIn2Se4", "film": "In", "fit": 1}, "method": "One abrupt interface between two stoichiometric slabs in vacuum, at 0 K, with the film strained to the substrate. Indices are on the axes of each space group's standard setting. Each crystal was relaxed beforehand in r²SCAN+rVV10 in VASP. The learned potential PET-MAD ranked its faces and endings, and with D3 chose the arrangement, and but for magnetic metals and some other magnets set the film's thinning and inner displacements and each slab's far face, which DFT holds as they are. r²SCAN+rVV10 in our DFT code (PAW, 480 eV, dipole correction) relaxed up to 6 Å on each side of the interface, and the same atoms of each slab alone, for up to three pairs of endings. The values are those of the pair with the highest work of separation less the cost of its two cuts, which is the potential's less what the bare slabs gain in DFT. Band edges are those of the unstrained bulk crystals in HSE06, plus any spin–orbit shift from r²SCAN in VASP, lined up by the atoms' potentials in each slab's middle, and followed to the interface along any field there.", "check_against_measurements": {"summary": "The barriers were compared with published measurements on 249 pairs, whatever face was measured and with a pair's two barriers related by its measured gap, and were 0.45 eV off for electrons and 0.53 for holes (root mean square), with the largest misses on wide gaps. Their differences between two substrates under one metal beat predicting none, though for electrons only narrowly without the gaps of over 5 eV, but those between two metals on one substrate didn't: they were 0.44 eV off against 0.38, though 70% of those measured at 0.2 eV or more had the right sign. The works were compared with those of 62 pairs, mostly from liquid drops on ceramics or glass and then raised by 28% (the median by which the solid metals' calculated surface energies exceed their liquids' measured surface tensions), and were 0.76 J/m² too high on average, most of all on nitrides, SiC and diamond, and their differences were worse than predicting none (1.04 against 0.54 J/m²). The dipole is unchecked. Where two metals' barriers were calculated to differ by 0.65 eV or more, the measured difference was typically a third of that, so a ranking of metals is the calculation's, and may not hold in real contacts. The 25 electron barriers that were calculated at 0.6 eV or less, with 1.5 eV or more for holes, were 0.5 eV too low on average. About a fifth of the library was added after this comparison: most of its magnets, ordered alloys and semimetals, every crystal of over 24 atoms, and those with Pr, Nd or a noble gas. Eleven electron barriers with those metals, seven of them Cr's, were then 0.77 eV off, or 0.43 without Cr on BN, which was 2.2 eV too low. Three more were stopped unfinished.", "properties": {"electron barrier": {"bar": "missed, with an error in a change of substrate of 0.63 eV, against a bar of 0.40 and 1.31 for predicting no change", "least_change_taken_as_resolved": "0.65 eV"}, "hole barrier": {"bar": "missed, with an error in a change of substrate of 0.80 eV, against a bar of 0.40 and 1.71 for predicting no change", "least_change_taken_as_resolved": "0.8 eV"}}, "failed": {"a barrier's change between two metals on one substrate": "an error of 0.44 eV, against a bar of 0.40 and 0.38 for predicting no change", "work of separation": "an error in a change of 1.04 J/m², against a bar of 0.45 and 0.54 for predicting no change"}}, "warnings": ["Nothing tests whether the two crystals would react, or whether this interface could be grown. Other faces, endings or oxygen contents can give very different values."], "caution": "Some of these results are doubtful; see the notes after them.", "substrate": {"formula": "ZnIn2Se4", "space_group": "I-4", "face": "(100)", "cells_in_the_ending": 1, "outer_planes_before_relaxing": "Se₂, ZnIn₂ at 1.6 Å, Se₃ at 3.0 Å", "hse06_gap_eV": 1.82, "r2scan_rvv10_gap_without_spin_orbit_coupling_eV": 1.47, "spin_orbit_coupling_included": true, "bare_ionisation_energy_eV": 6.76, "bare_electron_affinity_eV": 4.95}, "film": {"formula": "In", "space_group": "I4/mmm", "face": "(001)", "cells_in_the_ending": 1, "outer_planes_before_relaxing": "In, In at 2.4 Å", "note": "The lattice lengths are the unstrained crystal's, and the bare levels the strained film's.", "bare_work_function_eV": 3.94}, "fit": "13 cells of In(001) on 2 of ZnIn₂Se₄(100), with [2-30] along [010], in 131.7 Å² and 177 atoms; the film is strained by −3.1% and −4.3% in the plane and +7.9% along its normal", "values": {"electron_barrier_eV": 0.18, "hole_barrier_eV": 1.64, "work_of_separation_J_per_m2": 0.57, "shortest_distance_across_A": 2.79, "interface_dipole_eV": -1.18}, "standard_errors": {"electron_barrier_eV": 0.2, "hole_barrier_eV": 0.2, "interface_dipole_eV": 0.2}, "definitions": {"electron_barrier_eV": "The substrate's conduction edge less the Fermi level.", "hole_barrier_eV": "The Fermi level less the substrate's valence edge.", "work_of_separation_J_per_m2": "The energy to part the interface into two relaxed slabs, with the film still strained.", "shortest_distance_across_A": "The shortest distance between an atom of the substrate and one of the film.", "interface_dipole_eV": "How far joining raises the film's levels against the substrate's, from where a common vacuum level puts them.", "standard_errors": "Rough allowances for tied endings, a field in a slab, charge in r²SCAN's bands or a semimetal's gap on the k-mesh. They aren't statistical, and leave out the method's own error."}, "search": ["the learned potential PET-MAD, with D3's dispersion, relaxed 32 placings, and has a work of separation of 0.62 J/m² for this one", "ZnIn₂Se₄ ends, before relaxing and in one cell of its face, in Se₂, ZnIn₂ at 1.6 Å, Se₃ at 3.0 Å"], "other_endings": [], "bonding": "shortest distance across 2.79 Å (In–Se, the film's atom first); contacts within 1.17 times their covalent radii and 0.7 Å of both atoms' shortest: In–Se 4.6 per nm² at 2.79–3.02 Å, In–In 1.5 per nm² at 2.83–2.90 Å", "structure": {"cell_A": [[11.409, 0.0, 0.0], [0.0, 11.548, 0.0], [0.0, 0.0, 50.4]], "symbols": "Se Se Zn In In Se Se Se Se Zn In In Se Se Se Se Zn In In Se Se Se Se Zn In In Se Se Se Se Zn In In Se Se Se Se Zn In In Se Se Se Se Zn In In Se Se Se Se Zn In In Se Se Se Se Zn In In Se Se Se Se Zn In In Se Se Se Se Zn In In Se Se Se Se Zn In In Se Se Se Se Zn In In Se Se Se Se Zn In In Se Se Se Se Zn In In Se Se Se Se Zn In In Se Se In In In In In In In In In In In In In In In In In In In In In In In In In In In In In In In In In In In In In In In In In In In In In In In In In In In In In In In In In In In In In In In In In", "substrate_atoms": 112, "positions_from_the_learned_potential_A": [[4.33, 10.2, 7.57], [1.54, 7.04, 7.62], [2.51, 6.18, 9.53], [3.22, 11.06, 9.62], [5.73, 8.53, 8.94], [1.35, 4.26, 10.5], [4.47, 1.53, 10.62], [4.18, 7.36, 10.77], [1.33, 9.95, 10.87], [5.71, 0.02, 12.16], [5.69, 5.77, 12.14], [2.84, 2.9, 12.14], [4.2, 10.03, 13.37], [1.62, 7.29, 13.49], [1.23, 1.52, 13.64], [4.35, 4.26, 13.76], [2.85, 5.77, 14.99], [2.85, 0.0, 14.99], [5.7, 8.66, 14.99], [1.35, 4.26, 16.22], [4.48, 1.52, 16.34], [4.08, 7.29, 16.49], [1.5, 10.03, 16.62], [5.7, 0.0, 17.84], [5.7, 5.77, 17.84], [2.85, 2.89, 17.84], [4.2, 10.03, 19.07], [1.62, 7.29, 19.2], [1.23, 1.52, 19.35], [4.35, 4.26, 19.47], [2.85, 5.77, 20.7], [2.85, 0.0, 20.7], [5.7, 8.66, 20.7], [1.35, 4.26, 21.93], [4.48, 1.52, 22.05], [4.08, 7.29, 22.2], [1.5, 10.03, 22.32], [5.7, 0.0, 23.55], [5.7, 5.77, 23.55], [2.85, 2.89, 23.55], [4.2, 10.03, 24.78], [1.62, 7.29, 24.9], [1.23, 1.5, 25.08], [4.35, 4.27, 25.18], [2.87, 5.8, 26.4], [2.83, 11.5, 26.37], [5.66, 8.61, 26.4], [1.3, 4.36, 27.62], [4.42, 1.57, 27.68], [4.08, 7.3, 27.96], [1.48, 9.98, 28.06], [0.22, 0.31, 28.81], [0.28, 6.1, 29.34], [2.85, 3.02, 29.18], [1.4, 1.37, 30.58], [4.18, 4.46, 30.85], [10.03, 10.2, 7.57], [7.24, 7.04, 7.62], [8.22, 6.18, 9.53], [8.92, 11.06, 9.62], [0.02, 8.53, 8.94], [7.06, 4.26, 10.5], [10.17, 1.53, 10.62], [9.88, 7.36, 10.77], [7.03, 9.95, 10.87], [0.01, 0.02, 12.16], [11.39, 5.77, 12.14], [8.54, 2.9, 12.14], [9.91, 10.03, 13.37], [7.33, 7.29, 13.49], [6.93, 1.52, 13.64], [10.06, 4.26, 13.76], [8.56, 5.77, 14.99], [8.56, 0.0, 14.99], [11.41, 8.66, 14.99], [7.05, 4.26, 16.22], [10.18, 1.52, 16.34], [9.79, 7.29, 16.49], [7.21, 10.03, 16.62], [11.41, 0.0, 17.84], [11.41, 5.77, 17.84], [8.56, 2.89, 17.84], [9.91, 10.03, 19.07], [7.33, 7.29, 19.2], [6.93, 1.52, 19.35], [10.06, 4.26, 19.47], [8.56, 5.77, 20.7], [8.56, 0.0, 20.7], [11.41, 8.66, 20.7], [7.05, 4.26, 21.93], [10.18, 1.52, 22.05], [9.79, 7.29, 22.2], [7.21, 10.03, 22.32], [11.41, 0.0, 23.55], [11.41, 5.77, 23.55], [8.56, 2.89, 23.55], [9.91, 10.03, 24.78], [7.33, 7.29, 24.9], [6.92, 1.51, 25.07], [10.04, 4.28, 25.18], [8.55, 5.77, 26.42], [8.49, 11.48, 26.36], [11.36, 8.61, 26.38], [6.98, 4.33, 27.66], [10.05, 1.58, 27.64], [9.77, 7.3, 27.94], [7.17, 10.0, 28.08], [5.97, 0.33, 28.95], [5.98, 6.07, 29.4], [8.49, 2.96, 29.24], [7.19, 1.28, 30.76], [9.92, 4.51, 30.76], [8.8, 4.32, 42.83], [8.36, 6.53, 40.33], [8.8, 4.32, 37.83], [8.31, 6.55, 35.42], [7.97, 4.63, 32.99], [1.78, 5.21, 42.83], [1.34, 7.42, 40.33], [1.78, 5.21, 37.83], [1.36, 7.48, 35.3], [1.43, 7.57, 31.46], [10.56, 6.98, 42.83], [10.12, 9.2, 40.33], [10.56, 6.98, 37.83], [10.14, 9.27, 35.38], [10.38, 7.01, 33.13], [6.17, 6.09, 42.83], [5.73, 8.31, 40.33], [6.17, 6.1, 37.83], [5.84, 8.35, 35.37], [6.82, 7.12, 31.9], [3.54, 7.87, 42.83], [3.1, 10.09, 40.33], [3.54, 7.87, 37.83], [3.14, 9.98, 35.21], [4.05, 7.67, 32.78], [0.9, 9.65, 42.83], [0.46, 0.32, 40.33], [0.91, 9.65, 37.83], [0.45, 0.44, 35.4], [0.95, 10.09, 32.88], [9.68, 11.42, 42.83], [9.24, 2.09, 40.33], [9.68, 11.43, 37.83], [9.1, 2.4, 35.01], [9.85, 0.34, 32.8], [7.92, 8.76, 42.83], [7.48, 10.98, 40.33], [7.93, 8.76, 37.83], [7.68, 11.16, 35.18], [8.45, 9.38, 32.57], [5.29, 10.54, 42.83], [4.85, 1.2, 40.33], [5.29, 10.54, 37.83], [4.97, 1.04, 35.48], [5.56, 10.42, 32.86], [2.66, 0.76, 42.83], [2.22, 2.98, 40.33], [2.66, 0.77, 37.83], [2.37, 2.88, 35.17], [3.16, 0.74, 32.91], [0.03, 2.54, 42.83], [11.0, 4.76, 40.33], [0.03, 2.54, 37.83], [11.04, 4.74, 35.37], [11.35, 2.89, 32.49], [7.05, 1.65, 42.83], [6.61, 3.87, 40.33], [7.05, 1.65, 37.83], [6.36, 3.84, 35.43], [5.52, 2.7, 32.53], [4.41, 3.43, 42.83], [3.97, 5.65, 40.33], [4.42, 3.43, 37.83], [3.97, 5.7, 35.25], [2.03, 5.0, 32.93]], "relaxed_positions_A": [[4.33, 10.2, 7.57], [1.54, 7.04, 7.62], [2.51, 6.18, 9.53], [3.22, 11.06, 9.62], [5.73, 8.53, 8.94], [1.35, 4.26, 10.5], [4.47, 1.53, 10.62], [4.18, 7.36, 10.77], [1.33, 9.95, 10.87], [5.71, 0.02, 12.16], [5.69, 5.77, 12.14], [2.84, 2.9, 12.14], [4.2, 10.03, 13.37], [1.62, 7.29, 13.49], [1.23, 1.52, 13.64], [4.35, 4.26, 13.76], [2.85, 5.77, 14.99], [2.85, 0.0, 14.99], [5.7, 8.66, 14.99], [1.35, 4.26, 16.22], [4.48, 1.52, 16.34], [4.08, 7.29, 16.49], [1.5, 10.03, 16.62], [5.7, 0.0, 17.84], [5.7, 5.77, 17.84], [2.85, 2.89, 17.84], [4.2, 10.03, 19.07], [1.62, 7.29, 19.2], [1.23, 1.52, 19.35], [4.35, 4.26, 19.47], [2.85, 5.77, 20.7], [2.85, 0.0, 20.7], [5.7, 8.66, 20.7], [1.35, 4.26, 21.93], [4.48, 1.52, 22.05], [4.08, 7.29, 22.2], [1.5, 10.03, 22.32], [5.7, 0.0, 23.55], [5.7, 5.77, 23.55], [2.85, 2.89, 23.55], [4.2, 10.03, 24.78], [1.62, 7.29, 24.9], [1.23, 1.51, 25.06], [4.34, 4.28, 25.17], [2.87, 5.81, 26.45], [2.83, 11.5, 26.38], [5.66, 8.6, 26.41], [1.28, 4.4, 27.67], [4.39, 1.62, 27.62], [4.11, 7.29, 27.99], [1.47, 9.99, 28.06], [0.25, 0.36, 28.8], [0.27, 6.15, 29.42], [2.84, 3.04, 29.2], [1.48, 1.33, 30.59], [4.24, 4.44, 30.85], [10.03, 10.2, 7.57], [7.24, 7.04, 7.62], [8.22, 6.18, 9.53], [8.92, 11.06, 9.62], [0.02, 8.53, 8.94], [7.06, 4.26, 10.5], [10.17, 1.53, 10.62], [9.88, 7.36, 10.77], [7.03, 9.95, 10.87], [0.01, 0.02, 12.16], [11.39, 5.77, 12.14], [8.54, 2.9, 12.14], [9.91, 10.03, 13.37], [7.33, 7.29, 13.49], [6.93, 1.52, 13.64], [10.06, 4.26, 13.76], [8.56, 5.77, 14.99], [8.56, 0.0, 14.99], [11.41, 8.66, 14.99], [7.05, 4.26, 16.22], [10.18, 1.52, 16.34], [9.79, 7.29, 16.49], [7.21, 10.03, 16.62], [11.41, 0.0, 17.84], [11.41, 5.77, 17.84], [8.56, 2.89, 17.84], [9.91, 10.03, 19.07], [7.33, 7.29, 19.2], [6.93, 1.52, 19.35], [10.06, 4.26, 19.47], [8.56, 5.77, 20.7], [8.56, 0.0, 20.7], [11.41, 8.66, 20.7], [7.05, 4.26, 21.93], [10.18, 1.52, 22.05], [9.79, 7.29, 22.2], [7.21, 10.03, 22.32], [11.41, 0.0, 23.55], [11.41, 5.77, 23.55], [8.56, 2.89, 23.55], [9.91, 10.03, 24.78], [7.33, 7.29, 24.9], [6.92, 1.52, 25.05], [10.04, 4.28, 25.17], [8.54, 5.78, 26.44], [8.51, 11.49, 26.37], [11.36, 8.61, 26.4], [6.98, 4.38, 27.7], [10.07, 1.61, 27.6], [9.76, 7.32, 27.95], [7.16, 10.01, 28.06], [5.96, 0.39, 28.86], [6.05, 6.14, 29.52], [8.54, 3.0, 29.22], [7.23, 1.26, 30.66], [9.97, 4.45, 30.8], [8.3, 3.19, 43.08], [7.86, 5.41, 40.59], [8.3, 3.2, 38.08], [8.21, 6.08, 35.58], [7.95, 4.49, 33.0], [1.28, 4.08, 43.08], [0.84, 6.3, 40.59], [1.28, 4.09, 38.08], [1.35, 7.33, 35.37], [1.24, 7.49, 31.71], [10.05, 5.86, 43.08], [9.61, 8.08, 40.59], [10.05, 5.86, 38.08], [10.24, 9.36, 35.37], [10.2, 7.06, 33.37], [5.66, 4.97, 43.08], [5.22, 7.19, 40.59], [5.67, 4.97, 38.08], [6.26, 8.34, 35.11], [7.03, 7.18, 32.04], [3.03, 6.75, 43.08], [2.59, 8.96, 40.59], [3.03, 6.75, 38.08], [3.37, 9.68, 35.23], [4.1, 7.9, 32.49], [0.4, 8.52, 43.08], [-0.04, -0.81, 40.59], [0.4, 8.53, 38.08], [0.73, 0.51, 35.45], [1.14, 10.08, 33.01], [9.17, 10.3, 43.08], [8.73, 0.97, 40.59], [9.18, 10.3, 38.08], [9.04, 2.46, 35.19], [10.08, 0.45, 33.1], [7.42, 7.64, 43.08], [6.98, 9.85, 40.59], [7.42, 7.64, 38.08], [7.76, 11.18, 35.14], [8.58, 9.65, 32.25], [4.79, 9.41, 43.08], [4.35, 0.08, 40.59], [4.79, 9.41, 38.08], [4.94, 0.7, 35.62], [5.67, 10.55, 32.83], [2.15, -0.36, 43.08], [1.71, 1.86, 40.59], [2.15, -0.36, 38.08], [2.57, 3.05, 35.31], [3.16, 0.82, 33.15], [-0.48, 1.42, 43.08], [10.49, 3.64, 40.59], [-0.48, 1.42, 38.08], [11.11, 4.66, 35.36], [11.57, 2.95, 32.54], [6.54, 0.53, 43.08], [6.1, 2.75, 40.59], [6.54, 0.53, 38.08], [6.08, 3.52, 35.41], [5.56, 2.6, 32.48], [3.91, 2.31, 43.08], [3.47, 4.52, 40.59], [3.91, 2.31, 38.08], [4.28, 5.96, 35.17], [2.27, 5.07, 33.04]], "largest_force_eV_per_A": 0.047}, "notes_on_the_results": {"known_limit": "An outer plane is only partly filled on ZnIn₂Se₄(100) (which keeps Se₂ of a plane of Se₃). Such a face's bare levels may be far from a real surface's, and so may the line-up where the crystals hardly bond. Against measurements of liquid metals on crystals with a gap, this method's works of separation did worse than predicting no change. They are those of ideal, clean faces, and can be many times the measured ones, above all on diamond, SiC and nitrides. Our DFT code often warns that a k-mesh, which is shifted off Γ, lacks the crystal's symmetry. For 107 bulk crystals with that warning, the HSE06 gaps were within 0.1 eV of VASP's. Its effect on the slabs is untested. ", "warnings": ["The Fermi level has reached r²SCAN's own conduction band, whose carriers hold it back, so the barriers are less sure. The edges are read just behind the relaxed atoms.", "The joined cell has rearranged, moving an atom of In in In by 3.6 Å, and another search could end elsewhere.", "The calculated cell of In differs in shape from its measured one by over 5%, so the fit and the strains may not be the real crystal's.", "In the joined cell, through much of the slab of In, some distances between neighbours have changed by about 0.4 Å beyond any strain, so it may no longer have the structure that is named."]}, "run_times": ["structure search with the learned potential PET-MAD and D3 (177 atoms): 355 s on 16 vCPUs (AMD EPYC).", "r²SCAN+rVV10 potentials and edges of a bulk crystal in our DFT code (7 atoms): 6 s on 16 vCPUs (AMD EPYC).", "HSE06 band edges of a bulk crystal in our DFT code (7 atoms): 12 s on 16 vCPUs (AMD EPYC).", "r²SCAN+rVV10 relaxation of a slab in our DFT code, 3 runs (65 to 177 atoms): 135 to 2,159 s each on 16 vCPUs (AMD EPYC, Intel Xeon).", "r²SCAN+rVV10 single point of a slab in our DFT code (177 atoms): 348 s on 60 vCPUs (Intel Xeon).", "r²SCAN+rVV10 single point of a slab in our DFT code, 2 runs (65 to 112 atoms): 95 to 307 s each on 16 vCPUs (AMD EPYC)."]}